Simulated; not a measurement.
{"formula": "NaLiSnSe2", "space_group": "C2/m", "property": "spin–orbit splittings at the band edges", "method": {"name": "r²SCAN with spin–orbit coupling", "program": "dft", "known_error": "In our tests on 11 semiconductors with no atom heavier than tellurium, r²SCAN's split-off energies were typically 5% under the measured ones (in Carrier and Wei, arXiv:cond-mat/0403409), while its gaps are usually too narrow, and its spin splittings have had only one test against measurement (Sakano et al., arXiv:1205.3005)."}, "notes": ["The bands, and so the gap, were made self-consistent with spin–orbit coupling, with no atom moved.", "The crystal has an inversion, which with time reversal keeps every level twofold, so no band's spins are split.", "Coordinates of k are in the reciprocal axes of the conventional cell.", "The remaining notes are on the crystal's structure and ground state.", "The gap in r²SCAN+rVV10 is typically 20 to 30% too narrow, by our tests."], "values": {"r²SCAN_gap_without_the_coupling_eV": 1.56, "r²SCAN_gap_with_the_coupling_eV": 1.53, "valence_top_at": "near k = (0.92, 0.07, −0.06)", "conduction_bottom_at": "zone-boundary point k = (1, 0, 0)", "valence_spin_splitting_meV": 0, "valence_spin_splitting_coefficient_α_eV_Å": 0, "conduction_spin_splitting_meV": 0, "conduction_spin_splitting_coefficient_α_eV_Å": 0}, "structure": {"cell": {"a": 15.274, "b": 4.082, "c": 8.294, "beta": 99.34}, "sites": [["Na", "4i", 0.18, 0, 0.2837], ["Li", "4i", 0.198, 0, 0.9181], ["Sn", "4i", 0.4492, 0, 0.2881], ["Se", "4i", 0.154, 0, 0.6162], ["Se", "4i", 0.3665, 0, 0.9755]], "relaxed_in": "r²SCAN+rVV10", "starting_structure": "a calculated one from the Alexandria database"}, "ground_state": {"method": "r²SCAN+rVV10", "program": "dft", "energy_above_hull_meV_per_atom": 67, "magnetic_order": "none"}, "notes_on_the_results": {"notes": ["Without the coupling, neither edge is a threefold level that lies clear of the other bands, so no split-off energy is given."]}, "run_times": {"this_property": ["r²SCAN single point, 2 runs (10 atoms): 10 s (36 k-points) and 27 s (162 k-points) on 4 vCPUs (Intel Xeon).", "r²SCAN single point with band energies (10 atoms, 36 k-points, bands at 87 k-points): 14 s on 16 vCPUs (Intel Xeon).", "r²SCAN single point with band energies, 3 runs (10 atoms, 36 k-points): from 10 s (bands at 17 k-points) to 11 s (bands at 15 k-points) on 4 vCPUs (Intel Xeon), summing to 32 s.", "r²SCAN+SOC single point with band energies (10 atoms, 36 k-points, with a search for the band edges over many further k-points): 11 s on 16 vCPUs (Intel Xeon).", "Together these used 11 vCPU-minutes."]}}